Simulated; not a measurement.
{"material": "amorphous SiO₂/largely crystalline HfO₂ with an oxide layer of 50% Li and 50% Sc", "family": "dipole layers between amorphous silica and largely crystalline hafnia", "design": {"dopant": "Sc", "codopant": "Li", "share": 50}, "added_cations_1e14_per_cm2": {"Li": 3.63, "Sc": 3.63}, "method": "Learned potentials made this structure. NEP89 quenched the two films, and PET-MAD relaxed them, and then, with every mass set to 25 u, melted the middle of the stack at 5000 K, held it at 3200 K for 4.5 ps, cooled it to 1400 K in 9 ps and then to 100 K, and relaxed it. r²SCAN at 500 eV (PAW, Γ point, dipole correction) then relaxed it for up to 12 steps, towards 0.12 eV/Å. Atoms tagged 0 stayed where the potentials put them, and those tagged 2 moved as one body. The undoped stacks' and crystalline oxides' values were calculated beforehand in the DFT code, with the same PAW files. A threshold shift is the vacuum step of a blank, which is the same stack with a layer of HfO₂, less this stack's.", "check_against_measurements": "This method missed its check: for six elements, differences between mean shifts were 0.32 V off, where 0.25 was allowed and predicting no change gives 0.44. That supports a large change's direction, and not its size. The other quantities are unchecked. No measured shift was compared for Li. Measured with Sc alone, in other stacks: −0.05 V for a whole film of its oxide, with fixed charge taken out (Adachi et al., ECS Transactions 11(4), 157, 2007).", "limits": "There is no silicon channel, gate metal or fixed charge, and the layer was put at the interface by hand. The potentials have no explicit long-range electrostatics. PET-MAD's energies favour large dipoles more than r²SCAN's do, so it probably exaggerates differences between layers. The slab's free faces can set its gap. The melt's height is fixed by an assumed volume for each oxide, which the added thickness mostly repeats.", "note": "This is one small glass. Its step scatters from glass to glass by 0.6 to 1.2 V, depending on the layer, so only the mean of many is a prediction. A state's shares are as the DFT code divides it among the atoms, and another division would give other shares.", "zero_of_the_shifts": "The blank only adds HfO₂ to HfO₂, which should shift nothing, yet its vacuum step lies 0.26 ± 0.05 V from that of the stack with no layer, for an unknown cause. So the zero of these shifts is unsure by about that much, and those from the blank were mostly more negative than the measured ones.", "threshold_shift_of_all_cells_V": {"mean": -0.654, "standard_error": 0.082, "cells": 128, "mean_from_the_stack_with_no_layer": -0.389}, "r2SCAN": {"vacuum_step_hafnia_less_silica_eV": -1.239, "slab_gap_eV": 4.567, "highest_filled_state_shares": {"O": 0.95, "Si": 0.0, "Hf": 0.05, "Sc": 0.0, "Li": 0.0}, "lowest_empty_state_shares": {"O": 0.39, "Si": 0.0, "Hf": 0.6, "Sc": 0.0, "Li": 0.0}, "threshold_shift_V": -0.405, "largest_force_left_eV_per_angstrom": 0.219, "dopants": {"Li": {"effective_coordination_number": 3.36, "oxygen_bond_angstrom": 1.97, "share_of_its_oxygens_on_Si": 0.4, "share_of_its_oxygens_on_Hf": 0.73}, "Sc": {"effective_coordination_number": 4.45, "oxygen_bond_angstrom": 2.037, "share_of_its_oxygens_on_Si": 0.65, "share_of_its_oxygens_on_Hf": 0.53}}, "Si_O_Si_bridges": 41, "oxygens_on_one_Si": 14, "O_O_bonds": 0}, "structure_from_the_learned_potentials": {"cell_angstrom": [10.5, 10.5, 28.0], "elements": "O O O O O O Si Si Si O O O Si O Si Si Si Si O O O O O Si O O O Si O O Si O O O Si O O O Si O O Si O O O O O Si Si O Si O O O O O Si O O Si O Si O Si Si Si O O Si O O O O Hf Hf O Hf Hf O O Hf O O O Hf O O O O O O O Hf O Hf O O O O O Hf Hf O O O Hf Hf Hf O Hf O Hf O O O Hf O Hf O O O O O Hf O O O O O Hf O O Hf O Hf O O O Hf O O Hf Hf O O Sc Sc O O Li O Li O O Sc Li Sc O Li O", "tags": "1100110000001101000110000111010110110110110000010000101110000101010101111222211212222121212221212122212221121111211212122121111222121111111122121111111111111111", "positions_angstrom": [[1.603, 2.566, 14.023], [3.042, 5.597, 10.553], [2.245, 6.961, 5.959], [9.739, 0.756, 5.172], [0.123, 1.319, 10.748], [7.244, 10.002, 9.964], [4.377, 3.445, 6.74], [8.325, 4.834, 6.521], [2.793, 5.748, 6.887], [3.972, 4.904, 6.108], [1.731, 2.239, 8.81], [9.006, 8.667, 5.5], [3.837, 0.544, 11.597], [3.811, 9.685, 12.515], [6.05, 4.673, 8.748], [7.755, 0.241, 11.319], [5.438, 9.182, 6.577], [8.047, 7.608, 6.297], [8.058, 1.578, 6.943], [2.567, 0.744, 10.665], [4.158, 7.924, 10.52], [2.16, 9.079, 7.71], [0.265, 2.458, 6.749], [9.608, 6.411, 8.532], [4.755, 3.789, 8.301], [7.02, 3.897, 9.762], [3.17, 7.292, 12.981], [0.131, 10.234, 11.19], [3.973, 8.956, 5.901], [9.021, 4.087, 11.498], [6.451, 1.424, 6.821], [7.85, 1.812, 11.049], [7.161, 2.66, 14.693], [10.213, 9.863, 7.379], [9.301, 5.683, 11.688], [1.934, 3.148, 11.447], [1.187, 9.284, 5.302], [5.538, 6.02, 9.459], [7.754, 2.315, 16.121], [9.506, 5.06, 7.633], [9.385, 6.235, 10.139], [2.695, 2.946, 12.922], [5.422, 9.258, 8.22], [1.712, 4.614, 7.359], [3.032, 2.526, 6.627], [6.487, 8.022, 6.17], [5.645, 2.652, 6.109], [3.999, 6.511, 9.668], [9.346, 2.083, 6.083], [3.34, 6.514, 8.2], [2.411, 8.58, 6.174], [6.914, 4.845, 7.367], [5.704, 7.844, 12.783], [8.411, 7.38, 7.906], [0.528, 9.391, 9.863], [9.11, 9.948, 11.658], [1.548, 1.968, 10.379], [0.404, 7.352, 8.303], [8.251, 6.157, 5.584], [1.647, 2.975, 7.381], [6.047, 0.08, 6.017], [4.267, 8.119, 12.126], [5.942, 1.275, 8.354], [7.575, 3.393, 11.185], [10.173, 9.781, 5.758], [5.866, 10.432, 9.244], [8.738, 3.546, 5.599], [5.015, 0.378, 10.547], [0.667, 8.96, 8.323], [6.571, 3.726, 12.39], [1.026, 9.888, 12.457], [3.901, 1.806, 12.656], [3.261, 4.407, 13.28], [2.046, 4.282, 21.295], [9.043, 4.276, 21.301], [0.294, 0.14, 21.004], [0.299, 6.865, 22.397], [9.142, 5.287, 17.314], [7.03, 1.138, 17.035], [7.297, 5.391, 21.017], [0.252, 7.897, 18.536], [7.297, 0.142, 21.01], [5.548, 5.721, 22.828], [0.278, 2.862, 20.813], [3.795, 1.612, 22.396], [9.177, 4.153, 19.133], [2.044, 0.472, 22.814], [1.854, 0.211, 15.416], [5.542, 2.91, 22.781], [2.031, 3.884, 19.205], [2.054, 8.165, 22.76], [3.813, 8.114, 20.808], [0.29, 1.613, 22.396], [1.586, 1.776, 17.631], [3.804, 6.867, 22.396], [3.749, 8.994, 17.084], [9.05, 8.162, 22.774], [7.553, 3.66, 17.055], [2.05, 5.725, 22.82], [2.037, 2.912, 22.763], [5.549, 9.527, 21.292], [0.19, 2.869, 18.758], [9.046, 0.467, 22.821], [3.798, 0.142, 21.002], [5.554, 8.163, 22.771], [7.326, 7.731, 18.718], [6.757, 9.078, 13.921], [5.548, 4.276, 21.304], [5.578, 9.835, 15.244], [5.538, 10.158, 17.206], [10.2, 6.913, 16.688], [5.732, 4.992, 17.231], [5.54, 0.467, 22.819], [8.922, 5.19, 15.195], [5.511, 3.814, 19.033], [7.293, 1.613, 22.403], [5.543, 9.19, 19.097], [9.045, 9.526, 21.294], [5.761, 5.28, 15.225], [9.052, 5.72, 22.825], [3.803, 2.863, 20.815], [7.359, 9.106, 17.248], [3.801, 5.389, 21.012], [9.736, 6.95, 14.535], [0.242, 3.892, 16.96], [7.35, 6.251, 17.319], [3.806, 4.217, 17.116], [9.036, 2.91, 22.779], [7.291, 2.86, 20.818], [2.047, 9.531, 21.288], [9.151, 6.734, 18.955], [0.295, 5.388, 21.011], [3.676, 7.827, 18.758], [2.07, 9.325, 19.151], [3.744, 2.921, 18.609], [9.289, 1.443, 18.757], [8.981, 9.223, 19.17], [8.261, 6.236, 12.816], [2.228, 10.394, 17.342], [1.995, 6.805, 18.42], [0.293, 8.113, 20.811], [7.301, 6.867, 22.403], [8.925, 10.476, 17.547], [7.303, 8.111, 20.813], [0.189, 5.983, 12.499], [0.77, 2.165, 15.699], [2.005, 9.249, 13.959], [9.27, 1.604, 16.003], [4.104, 1.054, 17.805], [6.126, 2.021, 13.26], [1.003, 7.762, 14.526], [7.568, 2.864, 18.963], [0.249, 9.61, 17.303], [8.46, 8.445, 14.608], [2.155, 5.71, 12.224], [2.035, 5.072, 17.582], [7.26, 4.692, 14.068], [6.842, 0.111, 12.668], [4.275, 5.646, 14.215], [5.219, 6.616, 18.418]]}, "structure_after_r2SCAN": {"cell_angstrom": [10.5, 10.5, 28.0], "elements": "O O O O O O Si Si Si O O O Si O Si Si Si Si O O O O O Si O O O Si O O Si O O O Si O O O Si O O Si O O O O O Si Si O Si O O O O O Si O O Si O Si O Si Si Si O O Si O O O O Hf Hf O Hf Hf O O Hf O O O Hf O O O O O O O Hf O Hf O O O O O Hf Hf O O O Hf Hf Hf O Hf O Hf O O O Hf O Hf O O O O O Hf O O O O O Hf O O Hf O Hf O O O Hf O O Hf Hf O O Sc Sc O O Li O Li O O Sc Li Sc O Li O", "tags": "1100110000001101000110000111010110110110110000010000101110000101010101111222211212222121212221212122212221121111211212122121111222121111111122121111111111111111", "positions_angstrom": [[1.87, 2.249, 13.851], [3.025, 5.718, 10.676], [2.245, 6.961, 5.959], [9.739, 0.756, 5.172], [0.343, 1.207, 10.914], [7.444, 9.959, 9.8], [4.377, 3.445, 6.74], [8.325, 4.834, 6.521], [2.793, 5.748, 6.887], [3.972, 4.904, 6.108], [1.731, 2.239, 8.81], [9.006, 8.667, 5.5], [4.028, 0.468, 11.534], [4.063, 9.599, 12.434], [6.05, 4.673, 8.748], [7.911, 0.152, 11.205], [5.438, 9.182, 6.577], [8.047, 7.608, 6.297], [8.058, 1.578, 6.943], [2.774, 0.624, 10.56], [4.206, 7.982, 10.389], [2.16, 9.079, 7.71], [0.265, 2.458, 6.749], [9.608, 6.411, 8.532], [4.755, 3.789, 8.301], [7.043, 3.85, 9.711], [3.787, 7.214, 12.965], [0.287, 10.102, 11.248], [3.973, 8.956, 5.901], [8.951, 4.027, 11.559], [6.451, 1.424, 6.821], [8.039, 1.713, 10.88], [7.66, 2.126, 14.384], [10.213, 9.863, 7.379], [9.351, 5.605, 11.642], [2.189, 3.045, 11.352], [1.187, 9.284, 5.302], [5.511, 5.974, 9.501], [8.244, 1.626, 15.776], [9.506, 5.06, 7.633], [9.365, 6.186, 10.123], [2.914, 2.852, 12.815], [5.422, 9.258, 8.22], [1.712, 4.614, 7.359], [3.032, 2.526, 6.627], [6.487, 8.022, 6.17], [5.645, 2.652, 6.109], [3.97, 6.515, 9.68], [9.346, 2.083, 6.083], [3.34, 6.514, 8.2], [2.411, 8.58, 6.174], [6.914, 4.845, 7.367], [6.212, 7.824, 12.167], [8.411, 7.38, 7.906], [0.588, 9.367, 9.851], [9.237, 9.816, 11.659], [1.72, 1.854, 10.366], [0.404, 7.352, 8.303], [8.251, 6.157, 5.584], [1.647, 2.975, 7.381], [6.047, 0.08, 6.017], [4.667, 8.097, 11.934], [5.942, 1.275, 8.354], [7.584, 3.247, 11.089], [10.173, 9.781, 5.758], [6.003, 10.399, 9.199], [8.738, 3.546, 5.599], [5.272, 0.327, 10.564], [0.667, 8.96, 8.323], [6.575, 3.436, 12.312], [1.208, 9.568, 12.424], [4.136, 1.731, 12.563], [3.386, 4.309, 13.284], [2.533, 3.472, 20.99], [9.53, 3.466, 20.996], [0.782, -0.67, 20.698], [0.787, 6.055, 22.091], [9.64, 4.582, 17.034], [7.496, 0.393, 16.594], [7.785, 4.581, 20.711], [0.77, 7.192, 18.248], [7.785, -0.668, 20.705], [6.036, 4.912, 22.522], [0.766, 2.052, 20.507], [4.283, 0.802, 22.091], [9.647, 3.389, 18.843], [2.532, -0.338, 22.508], [2.357, -0.334, 15.169], [6.03, 2.1, 22.475], [2.51, 3.142, 18.913], [2.542, 7.355, 22.454], [4.301, 7.304, 20.502], [0.778, 0.804, 22.09], [2.132, 1.065, 17.42], [4.292, 6.057, 22.09], [4.238, 8.262, 16.738], [9.537, 7.353, 22.468], [8.076, 2.93, 16.77], [2.538, 4.916, 22.514], [2.525, 2.102, 22.457], [6.037, 8.717, 20.986], [0.654, 2.116, 18.473], [9.533, -0.343, 22.516], [4.286, -0.668, 20.696], [6.042, 7.354, 22.466], [7.856, 7.0, 18.441], [7.469, 8.653, 13.467], [6.036, 3.466, 20.998], [6.216, 8.967, 14.876], [6.049, 9.369, 16.83], [10.697, 6.287, 16.411], [6.199, 4.229, 17.014], [6.028, -0.343, 22.513], [9.36, 4.699, 14.917], [5.99, 2.998, 18.742], [7.781, 0.803, 22.098], [6.025, 8.415, 18.769], [9.532, 8.716, 20.988], [6.182, 4.681, 15.044], [9.54, 4.91, 22.52], [4.291, 2.053, 20.509], [7.846, 8.353, 16.965], [4.289, 4.579, 20.706], [10.145, 6.539, 14.408], [0.712, 3.176, 16.684], [7.828, 5.488, 17.118], [4.293, 3.41, 16.822], [9.524, 2.1, 22.473], [7.779, 2.05, 20.512], [2.535, 8.721, 20.982], [9.695, 5.981, 18.659], [0.783, 4.578, 20.705], [4.175, 7.091, 18.436], [2.566, 8.588, 18.845], [4.197, 2.129, 18.303], [9.782, 0.669, 18.326], [9.49, 8.476, 18.824], [8.399, 6.251, 12.826], [2.763, 9.696, 17.072], [2.492, 6.076, 18.099], [0.781, 7.303, 20.505], [7.789, 6.057, 22.097], [9.429, 9.696, 17.1], [7.791, 7.302, 20.507], [0.287, 5.717, 12.376], [1.226, 1.499, 15.456], [2.42, 8.804, 13.709], [9.744, 0.902, 15.63], [4.629, 0.28, 17.477], [6.28, 1.692, 13.183], [1.54, 7.084, 14.082], [8.066, 2.073, 18.646], [0.79, 8.895, 16.966], [9.162, 8.264, 14.532], [2.317, 5.82, 12.477], [2.55, 4.311, 17.299], [7.675, 4.176, 13.903], [7.056, -0.061, 12.572], [4.79, 5.279, 13.989], [5.644, 5.819, 18.147]]}, "run_times": ["melt and quench of 2 cells with the learned potential PET-MAD, 64 runs (160 atoms): 2,253 to 5,041 s each on 4 vCPUs (AMD EPYC, Intel Xeon).", "r²SCAN relaxation, 128 runs (160 atoms): 98 to 742 s each on 16 vCPUs (AMD EPYC, Intel Xeon).", "HSE06 single point, 4 runs (160 atoms): 437 to 565 s each on 16 vCPUs (AMD EPYC)."]}